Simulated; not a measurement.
{"formula": "KSnPS4", "space_group": "P2_1/c", "property": "band gap under pressure", "method": {"name": "r²SCAN, from cells of slightly less and more volume with the shape and atoms relaxed, at 0 K", "program": "dft", "known_error": "In our tests of r²SCAN on nine mostly stiff crystals without moments, the gap's dE/d ln V was on average 1.0 eV from the measured one and its dE/dP 7 meV per GPa, though a soft crystal's error per GPa can be many times that."}, "notes": ["The slopes leave out spin–orbit coupling, which can change them.", "The remaining notes are on the crystal's structure and ground state.", "The gap in r²SCAN is typically 20 to 30% too narrow, by our tests."], "caution": "The crystal's structure or ground state is in some doubt; see the notes after the results.", "values": {"gap_slope_with_pressure_meV_per_GPa": -314, "gap_slope_with_log_volume_eV": 2.99, "least_direct_gap_slope_with_log_volume_eV": 2.62, "hydrostatic_bulk_modulus_GPa": 9.5}, "structure": {"cell": {"a": 6.928, "b": 12.227, "c": 11.417, "beta": 128.96}, "sites": [["K", "4e", 0.1074, 0.1049, 0.3716], ["Sn", "4e", 0.299, 0.6285, 0.6148], ["P", "4e", 0.3437, 0.1621, 0.1336], ["S", "4e", 0.1293, 0.2354, 0.6458], ["S", "4e", 0.127, 0.0833, 0.9276], ["S", "4e", 0.3886, 0.75, 0.8494], ["S", "4e", 0.4911, 0.5466, 0.1963]], "relaxed_in": "r²SCAN", "starting_structure": "a measured one from the Crystallography Open Database"}, "ground_state": {"method": "r²SCAN", "program": "dft", "energy_above_hull_meV_per_atom": 0, "band_gap_eV": 2.12, "band_gap_with_spin_orbit_eV": 2.1, "magnetic_order": "none"}, "notes_on_the_results": {"notes": ["With 2% less and more volume (steps of 0.02 in ln V), and the shape and atoms relaxed, the pressure changes by +0.22 and −0.16 GPa, which is a bulk modulus of 9.5 GPa. Each 1% of volume changes a by 0.51%, b by 0.11% and c by 0.51%, and the angles too.", "The r²SCAN gap changes by −58 meV when squeezed and by +61 meV when stretched, so dE/d ln V is 2.99 eV and dE/dP is −314.0 meV per GPa.", "The least direct gap changes by −52 meV when squeezed and by +53 meV when stretched, so its dE/d ln V is 2.62 eV and its dE/dP is −275.0 meV per GPa.", "The remaining notes are on the crystal's structure and ground state.", "Its volume ends 8% larger than in the measured structure from which it began, which is beyond the usual error."]}, "run_times": {"this_property": ["r²SCAN relaxation in a fixed cell, 9 runs (28 atoms, 48 k-points): from 31 s (3 steps) to 1.9 min (8 steps) on 16 vCPUs, summing to 8.0 min.", "r²SCAN single point with band energies, 3 runs (28 atoms, 12 k-points, bands at 40 k-points): 23 to 36 s each on 16 vCPUs (Intel Xeon), summing to 85 s.", "Together these used 2.5 vCPU-hours."]}}